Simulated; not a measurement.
{"formula": "Li2PbPaCl8", "space_group": "P-1", "property": "effective masses", "method": {"name": "r²SCAN+rVV10 without spin–orbit coupling or phonons, as the bare bands' conductivity masses, averaged over each edge's carriers at 300 K", "program": "The DFT code and BoltzTraP2 26.3.1"}, "notes": ["A carrier's mass is the harmonic mean over directions.", "The distance to the next band is the least at one k-point, among the states within 0.1 eV of the edge.", "A density-of-states mass is that of one band with both spins which would hold as many carriers.", "The moments are held in their order, which a real crystal may have lost at 300 K. Another order, even of nearly the same energy, can halve or double a heavy mass.", "Values are capped at 50 mₑ. A heavier mass is only rough, and the interpolation's noise can make it far too light.", "In reality an actinide's 5f bands are much changed by spin–orbit coupling and by correlation, which are left out, so the figures for any edge that is made of them are only a rough guide.", "Coordinates of k are in the reciprocal axes of the conventional cell.", "The remaining notes are on the crystal's structure and ground state.", "Few compounds of Pa have been made, so a missing competing phase is likelier than usual.", "A partly filled 5f shell has several states in r²SCAN, and a calculation can end in one that is up to 0.1 eV per atom above the lowest, with another gap and another ranking of the magnetic orders.", "r²SCAN puts the filled 5f levels of protactinium too high and the empty ones too low, so the real gap may be much wider than r²SCAN's, as it was by 1.5 to 2 eV in our tests of three dioxides.", "With spin–orbit coupling a gap in r²SCAN+rVV10 is usually too narrow, so it needn't be nearer the real one than the gap without.", "r²SCAN+rVV10 can choose the wrong magnetic order, or give one to a crystal that really has none."], "caution": "Some of these results are doubtful; see the notes after them.", "structure": {"cell": {"a": 6.319, "b": 6.547, "c": 8.536, "alpha": 71.74, "beta": 90.28, "gamma": 79.43}, "sites": [["Li", "2i", 0.4593, 0.3606, 0.1743], ["Pb", "1a", 0, 0, 0], ["Pa", "1b", 0, 0, 0.5], ["Cl", "2i", 0.1171, 0.2366, 0.6734], ["Cl", "2i", 0.1021, 0.2629, 0.2067], ["Cl", "2i", 0.385, 0.7508, 0.5529], ["Cl", "2i", 0.4185, 0.7375, 0.0545]], "relaxed_in": "r²SCAN+rVV10", "starting_structure": "a calculated one from the Alexandria database"}, "values": {"electron_mass_mₑ": 44, "electron_masses_by_direction_mₑ": {"at 12° from [01−1]": 25, "at 15° from the normal to the bc plane": 46, "at 20° from b": "over 50"}, "electron_density_of_states_mass_mₑ": 11, "effective_density_of_conduction_states_at_300_K_per_cm3": 9.4e+20, "conduction_bottom_at": "zone-boundary point k = (0.5, 0, −0.5)", "distance_to_the_next_conduction_band_of_its_spin_eV": 0.07, "distance_to_the_conduction_bottom_of_the_other_spin_eV": 0.32, "hole_mass_mₑ": "over 50", "hole_masses_by_direction_mₑ": {"at 18° from b": "over 50", "at 20° from the normal to the bc plane": "over 50", "at 7° from the normal to the ab plane": "over 50"}, "hole_density_of_states_mass_mₑ": 20, "effective_density_of_valence_states_at_300_K_per_cm3": 2.3e+21, "valence_top_at": "zone-boundary point k = (0, 0, 0.5)", "distance_to_the_next_valence_band_of_its_spin_eV": 2.2, "distance_to_the_valence_top_of_the_other_spin_eV": 2.2}, "ground_state": {"method": "r²SCAN+rVV10", "program": "dft", "energy_above_hull_meV_per_atom": 60, "magnetic_order": "ferromagnetic", "kind_of_order_is_decided_in_this_method": false}, "notes_on_the_results": {"notes": ["Electrons, whose edge lies at the zone-boundary point k = (0.5, 0, −0.5): 24.7 mₑ at 12° from [01−1], 45.7 at 15° from the normal to the bc plane and 160 at 20° from b, with a harmonic mean of 43.6. Their density-of-states mass, that of one band with both spins which would hold as many carriers as all their valleys do, is 11.2 mₑ. At the edge's own wavevector, the next band of its spin lies 0.14 eV higher. Among the states within 0.1 eV of the edge, that vertical distance falls to about 0.07 eV. The other spin's edge lies about 0.32 eV higher.", "The valence band comes within 0.02 eV of its top at the zone-boundary point k = (0.5, 0, −0.5) too.", "Holes, whose edge lies at the zone-boundary point k = (0, 0, 0.5): 750 mₑ at 18° from b, 1200 at 20° from the normal to the bc plane and 3400 at 7° from the normal to the ab plane, with a harmonic mean of 1200. Their band comes within 0.02 eV of that edge at the zone-boundary point k = (0.5, 0, −0.5), where the gap counts as direct. Their density-of-states mass, that of one band with both spins which would hold as many carriers as all their valleys do, is 20.1 mₑ. At the edge's own wavevector, the next band of its spin lies 2.21 eV lower. Among the states within 0.1 eV of the edge, that vertical distance falls to about 2.20 eV. The other spin's edge lies about 2.20 eV lower.", "HSE06 puts the conduction bottom at Γ, so the electrons' masses may differ from these.", "HSE06 puts the valence top at Γ, so the holes' masses may differ from these.", "The gap of these bands, 1.25 eV, is well under HSE06's, 3.31, so their edges may be other states than the real ones, or have other shapes.", "The remaining notes are on the crystal's structure and ground state.", "The ground state's moments on protactinium are the spins alone, without the orbital moments that spin–orbit coupling brings. The real moments on protactinium, and their order, may be quite different, or they may vanish.", "The magnetic order is undecided, since the lowest states are too close to rank with confidence."], "on_the_method": {"known_error": "We have no test on magnets or on bands as narrow as its electrons' and holes', whose masses depend strongly on the functional, and whose real carriers often hop as small polarons."}}, "run_times": {"this_property": ["r²SCAN+rVV10 single point with band energies, 4 runs (12 atoms, 120 k-points, spin-polarised): from 30 s (bands at 40 k-points) to 77 s (bands at 320 k-points) on 16 vCPUs (Intel Xeon), summing to 3.2 min.", "BoltzTraP2, band interpolation and Boltzmann transport (12 atoms, 10 bands, 99 irreducible k-points): 4 s on 4 vCPUs (Intel Xeon).", "Together these used 51 vCPU-minutes."]}}